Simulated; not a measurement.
{"formula": "C16H8In2O10", "space_group": "I4_122", "property": "refractive index and optical absorption", "method": {"name": "r²SCAN+rVV10 by independent particles, moved to HSE06's gap, without excitons, local fields, phonons or spin–orbit coupling", "program": "dft", "known_error": "In our tests on 54 crystals with direct gaps over 1.2 eV, it missed the refractive index measured below the gap by 3% on average, while Abbe numbers were about a quarter too high, and absorption near the edge was often only half the measured."}, "notes": ["Local fields, which are strong in a molecule or a molecular ion, would lower the index most along its bonds, and can halve the birefringence, though they hardly changed a carbonate's.", "Coordinates of k are in the reciprocal axes of the conventional cell.", "The remaining notes are on the crystal's structure and ground state.", "The gap in r²SCAN+rVV10 is typically 20 to 30% too narrow, by our tests."], "structure": {"cell": {"a": 15.53, "c": 12.377}, "sites": [["In", "8e", 0.1857, 0.8143, 0], ["H", "8c", 0, 0, 0.1257], ["H", "8f", 0.6864, 0.25, 0.125], ["H", "16g", 0.0641, 0.6228, 0.8261], ["C", "8c", 0, 0, 0.213], ["C", "8c", 0, 0, 0.4403], ["C", "16g", 0.0368, 0.5678, 0.8678], ["C", "16g", 0.0388, 0.5668, 0.9803], ["C", "16g", 0.0842, 0.6368, 0.0403], ["O", "8f", 0.7482, 0.25, 0.125], ["O", "16g", 0.095, 0.7074, 0.992], ["O", "16g", 0.1091, 0.6181, 0.1347]], "relaxed_in": "r²SCAN+rVV10", "starting_structure": "a measured one from the Crystallography Open Database"}, "values": {"refractive_index_at_long_wavelengths": 1.47, "electronic_permittivity": 2.15, "refractive_index_at_589_nm": 1.5, "refractive_index_at_589_nm_by_polarisation": {"across c": 1.45, "along c": 1.6}, "birefringence_at_long_wavelengths": 0.133, "birefringence_at_589_nm": 0.154, "abbe_number": 18, "onset_of_direct_absorption_at_1_per_μm_eV": 4.42, "onset_above_band_gap_eV": 0.01, "onset_of_direct_absorption_at_10_per_μm_eV": 4.53, "direct_absorption_at_589_nm_per_μm": 0, "efficiency_of_an_ideal_solar_cell_0.5_μm_thick_by_direct_absorption_percent": 0.0}, "ground_state": {"method": "r²SCAN+rVV10", "program": "dft", "energy_above_hull_meV_per_atom": 179, "magnetic_order": "none"}, "notes_on_the_results": {"notes": ["Every transition is moved up by 0.73 eV, which makes the least direct gap 4.42 eV, as in HSE06. That is also its band gap, to within 0.02 eV.", "The transition across r²SCAN+rVV10's least direct gap, at a point near k = (0, 0, 0.67), is weak: its Kane energy 2|p|²/m is 0.08 eV, as a mean over polarisations (0.12 across c and 0.00 along c). That is summed over the 2 transitions within about 0.03 eV of the lowest. The first transition at that point whose mean Kane energy is 1 eV or more lies 0.19 eV higher.", "The polarisations' onsets lie close together: their spread, from where one reaches 1 per μm to where all do, is 0.01 eV.", "Up to 11 eV, the mean ε₂, smoothed by 0.1 eV, has 6 peaks, of which the lowest in energy and the most prominent are 3.3 at 4.6 eV, 2.6 at 5.2 eV, 2.4 at 5.8 eV and 0.81 at 8.8 eV.", "The onsets share the error of HSE06's gap. In our tests on crystals other than halides to which it gave 4 to 6 eV, HSE06 missed 14 measured band gaps by 0.4 eV on average, nearly always too narrow, and 28 edges of absorption by as much, either way."]}, "run_times": {"this_property": ["HSE06 single point with band energies (72 atoms, 2×2×2 k-mesh, bands at 4 k-points): 90 s on 32 vCPUs (AMD EPYC).", "r²SCAN+rVV10 single point with independent-particle optics (72 atoms, 3×3×3 k-mesh, 440 bands, k·p interpolation between the k-points): 1.8 min on 16 vCPUs (AMD EPYC).", "r²SCAN+rVV10 single point with independent-particle optics (72 atoms, 3×3×3 k-mesh, 1 k-point for the optics, 147 empty bands): 1.9 min on 16 vCPUs (AMD EPYC).", "Together these used 1.8 vCPU-hours."]}}